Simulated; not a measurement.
{"formula": "PbCPH6Cl3", "space_group": "Pm", "property": "phonon spectrum", "method": {"name": "harmonic phonons by finite displacements in r²SCAN+rVV10", "program": "Our DFT code for the forces and phonopy 4.13 for the interpolation, with our own scripts for the force constants and sums", "known_error": "In our tests of r²SCAN, 11 of 136 crystals with a measured structure had an imaginary mode, and in 7 crystals whose lowest mode was at 20i to 73i cm⁻¹, VASP's lay within 9 cm⁻¹ of it."}, "notes": ["The LO–TO splitting is from Born charges and ε∞ found by perturbation theory in our DFT code with r²SCAN.", "The optical frequencies at Γ are without the shift of the longitudinal modes.", "The zone's boundary is listed only where a wave doubles the cell.", "A negative frequency is an imaginary one.", "Wavevectors q are in the reciprocal axes of the conventional cell.", "The vibrations are calculated without spin–orbit coupling, which can shift them with such heavy atoms.", "The remaining notes are on the crystal's structure and ground state.", "Without spin–orbit coupling, the gap in r²SCAN+rVV10 of a halide of Tl or Pb is typically about 10% too narrow.", "With spin–orbit coupling a gap in r²SCAN+rVV10 is usually too narrow, so it needn't be nearer the real one than the gap without."], "caution": "Some of these results are doubtful; see the notes after them.", "values": {"has_imaginary_modes": null, "highest_frequency_cm-1": 3146, "optical_frequencies_at_gamma_cm-1": [52, 55, 56, 61, 64, 75, 82, 93, 99, 113, 119, 124, 136, 141, 156, 283, 611, 616, 769, 962, 995, 1002, 1072, 1084, 1312, 1422, 1435, 2452, 2472, 2565, 3032, 3125, 3145], "highest_longitudinal_frequency_at_gamma_cm-1": 3146, "frequencies_at_zone_boundary_cm-1": {"q = (0, 1/2, 0)": [-16, 32, 46, 47, 64, 69, 77, 78, 91, 92, 101, 117, 117, 126, 134, 156, 158, 214, 288, 611, 618, 769, 967, 993, 1002, 1073, 1081, 1312, 1423, 1432, 2448, 2482, 2565, 3031, 3129, 3145], "q = (1/2, 0, 1/2)": [24, 27, 37, 54, 63, 73, 83, 96, 100, 108, 113, 116, 126, 128, 149, 166, 197, 242, 272, 613, 622, 770, 968, 976, 1006, 1070, 1082, 1315, 1421, 1432, 2453, 2472, 2565, 3033, 3125, 3146], "q = (0, 1/2, 1/2)": [26, 45, 48, 61, 66, 76, 84, 92, 95, 104, 105, 113, 127, 138, 149, 150, 187, 234, 283, 611, 617, 769, 971, 994, 1003, 1072, 1081, 1312, 1423, 1430, 2446, 2482, 2565, 3031, 3128, 3145], "q = (0, 0, 1/2)": [27, 30, 46, 56, 62, 68, 73, 82, 83, 91, 99, 103, 106, 131, 132, 150, 159, 233, 280, 612, 615, 770, 965, 996, 1006, 1071, 1084, 1313, 1421, 1434, 2456, 2472, 2565, 3034, 3125, 3146], "q = (1/2, 0, 0)": [27, 28, 48, 57, 61, 62, 69, 73, 86, 100, 107, 110, 121, 133, 148, 148, 157, 229, 275, 615, 624, 769, 965, 976, 1008, 1071, 1082, 1311, 1421, 1433, 2451, 2472, 2565, 3032, 3125, 3145], "q = (1/2, 1/2, 0)": [30, 31, 44, 64, 67, 90, 93, 96, 104, 107, 109, 122, 124, 132, 155, 158, 189, 233, 278, 616, 623, 768, 967, 974, 1005, 1072, 1079, 1311, 1426, 1431, 2446, 2480, 2565, 3031, 3128, 3145], "q = (1/2, 1/2, 1/2)": [42, 55, 62, 72, 73, 84, 85, 89, 96, 119, 120, 131, 146, 148, 152, 185, 196, 245, 274, 615, 622, 769, 973, 974, 1002, 1071, 1079, 1314, 1424, 1430, 2445, 2480, 2565, 3031, 3127, 3145]}, "dispersion_cm-1": {"(ζ, 0, 0)": {"ζ = 0": [0, 0, 0, 54, 55, 56, 61, 67, 82, 85, 93, 104, 119, 122, 136, 139, 156, 208, 283, 611, 616, 770, 962, 996, 1006, 1072, 1084, 1312, 1422, 1435, 2453, 2472, 2565, 3032, 3125, 3145], "ζ = 1/4*": [18, 18, 45, 56, 57, 61, 67, 76, 78, 88, 99, 110, 119, 130, 141, 142, 156, 218, 279, 615, 617, 769, 964, 986, 1007, 1071, 1083, 1312, 1421, 1434, 2452, 2472, 2565, 3032, 3125, 3145], "ζ = 1/2": [27, 28, 48, 57, 61, 62, 69, 73, 86, 100, 107, 110, 121, 133, 148, 148, 157, 229, 275, 615, 624, 769, 965, 976, 1008, 1071, 1082, 1311, 1421, 1433, 2451, 2472, 2565, 3032, 3125, 3145]}, "(0, ζ, 0)": {"ζ = 0": [0, 0, 0, 52, 55, 56, 64, 75, 82, 90, 99, 113, 119, 123, 124, 141, 145, 212, 285, 611, 616, 769, 966, 995, 1002, 1072, 1084, 1312, 1422, 1435, 2452, 2476, 2565, 3032, 3127, 3145], "ζ = 1/4*": [2, 23, 47, 54, 59, 60, 72, 77, 88, 93, 97, 107, 117, 124, 133, 146, 155, 211, 287, 611, 617, 769, 966, 994, 1002, 1073, 1083, 1312, 1423, 1434, 2450, 2479, 2565, 3032, 3128, 3145], "ζ = 1/2": [-16, 32, 46, 47, 64, 69, 77, 78, 91, 92, 101, 117, 117, 126, 134, 156, 158, 214, 288, 611, 618, 769, 967, 993, 1002, 1073, 1081, 1312, 1423, 1432, 2448, 2482, 2565, 3031, 3129, 3145]}, "(0, 0, ζ)": {"ζ = 0": [0, 0, 0, 53, 55, 56, 61, 72, 78, 82, 93, 99, 113, 123, 136, 140, 156, 219, 283, 611, 616, 770, 962, 996, 1004, 1072, 1084, 1312, 1422, 1435, 2455, 2472, 2565, 3033, 3125, 3146], "ζ = 1/4*": [20, 20, 47, 53, 57, 65, 65, 76, 83, 85, 96, 99, 108, 129, 133, 145, 158, 225, 282, 611, 616, 770, 964, 996, 1005, 1071, 1084, 1313, 1421, 1434, 2456, 2472, 2565, 3033, 3125, 3146], "ζ = 1/2": [27, 30, 46, 56, 62, 68, 73, 82, 83, 91, 99, 103, 106, 131, 132, 150, 159, 233, 280, 612, 615, 770, 965, 996, 1006, 1071, 1084, 1313, 1421, 1434, 2456, 2472, 2565, 3034, 3125, 3146]}}, "density_of_states": {"bin_width_cm-1": 200, "percent_of_modes": [47, 6, 0, 8, 6, 8, 3, 6, 0, 0, 0, 0, 8, 0, 0, 8], "percent_imaginary": "<0.1"}, "mean_frequency_cm-1": null, "zero_point_energy_meV_per_atom": null, "vibrational_entropy_J_per_K_mol_atoms": null, "isochoric_heat_capacity_J_per_K_mol_atoms": null}, "structure": {"cell": {"a": 5.731, "b": 5.821, "c": 5.751, "beta": 97}, "sites": [["Pb", "1a", 0, 0, 0], ["C", "1b", 0.3804, 0.5, 0.6], ["P", "1b", 0.5936, 0.5, 0.3994], ["H", "1b", 0.2066, 0.5, 0.4996], ["H", "1b", 0.8196, 0.5, 0.5205], ["H", "2c", 0.4037, 0.3463, 0.7087], ["H", "2c", 0.5689, 0.3054, 0.2549], ["Cl", "1a", 0.5055, 0, 0.9682], ["Cl", "1a", 0.952, 0, 0.517], ["Cl", "1b", 0.9917, 0.5, 0.0253]], "relaxed_in": "r²SCAN+rVV10", "starting_structure": "a calculated one from the Alexandria database"}, "ground_state": {"method": "r²SCAN+rVV10", "program": "our DFT code", "energy_above_hull_meV_per_atom": 10, "magnetic_order": "none"}, "notes_on_the_results": {"notes": ["The force constants are from frozen waves at 8 distinct wavevectors, on a superlattice that is at least 11 Å across. One more wave was calculated, where the interpolation was imaginary.", "It isn't settled whether any mode is imaginary. The lowest calculated mode is 16i cm⁻¹ at q = (0, 1/2, 0). That mode's stiffness is within the calculation's noise of zero. It has 59% of its kinetic energy on Cl and 31% on Pb.", "The sums over the modes don't count as values, since they need every mode to be real, which is in doubt. With every imaginary mode taken as a real one of the same size, the sums over the zone give a mean frequency of 839 cm⁻¹, a zero-point energy of 156.1 meV per atom, and at 298 K an entropy of 24.0 and a heat capacity of 14.4 J/(K·mol of atoms). The lowest gap in the spectrum runs from 197 to 205 cm⁻¹.", "The dispersion's lines are in the reciprocal axes of the conventional cell, and run from Γ up to the wave that doubles the primitive cell. A point with * is interpolated, which is least sure for the lowest branches, and can make a real mode imaginary. At ζ = 0 the longitudinal modes have their shift for that direction. Here the interpolation may well make the lowest modes too soft.", "The remaining notes are on the crystal's structure and ground state.", "The crystal's strongest bonds, judged by their lengths, formed layers before its relaxation, and now form a three-dimensional network."]}, "run_times": {"this_property": ["Our DFT code, r²SCAN+rVV10 single point, 2 runs (12 atoms): 10 s (96 k-points) and 10 s (5×5×5 k-mesh) on 4 vCPUs (AMD EPYC).", "Our DFT code, r²SCAN+rVV10 single point, 204 runs: from 3 s (12 atoms, 96 k-points) to 34 s (60 atoms, 25 k-points) on 16 vCPUs, summing to 25 min.", "Our DFT code, r²SCAN DFPT permittivity and Born charges with their ground state (12 atoms, 90 k-points, 400-point k-mesh for the density and further k-points of its own for the field's response): 28 s on 16 vCPUs (AMD EPYC).", "phonopy, phonon spectrum and thermal properties from given force constants (12 atoms): 4 s on 4 vCPUs (AMD EPYC).", "phonopy, phonon density of states from given force constants (12 atoms): 2 s on 4 vCPUs (AMD EPYC).", "phonopy, phonon dispersion from given force constants (12 atoms): 1 s on 4 vCPUs (AMD EPYC).", "Together these used 6.9 vCPU-hours."]}}